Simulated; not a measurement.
{"formula": "Tl3VSe2S2", "space_group": "Fmm2", "property": "spin–orbit splittings at the band edges", "method": {"name": "r²SCAN with spin–orbit coupling", "program": "dft", "known_error": "In our tests on 11 semiconductors with no atom heavier than tellurium, r²SCAN's split-off energies were typically 5% under the measured ones (in Carrier and Wei, arXiv:cond-mat/0403409), while its gaps are usually too narrow, and its spin splittings have had only one test against measurement (Sakano et al., arXiv:1205.3005)."}, "notes": ["The bands, and so the gap, were made self-consistent with spin–orbit coupling, with no atom moved.", "Coordinates of k are in the reciprocal axes of the conventional cell.", "The remaining notes are on the crystal's structure and ground state.", "The gap in r²SCAN+rVV10 is typically 20 to 30% too narrow, by our tests."], "structure": {"cell": {"a": 10.512, "b": 11.012, "c": 7.649}, "sites": [["Tl", "4a", 0, 0, 0], ["Tl", "8b", 0.25, 0.25, 0.0477], ["V", "4a", 0, 0, 0.5108], ["Se", "8c", 0, 0.1714, 0.341], ["S", "8d", 0.1653, 0, 0.6747]], "relaxed_in": "r²SCAN+rVV10", "starting_structure": "a calculated one from the Materials Project"}, "values": {"r²SCAN_gap_without_the_coupling_eV": 1.54, "r²SCAN_gap_with_the_coupling_eV": 1.51, "valence_top_at": "near k = (0.97, 0, 0)", "conduction_bottom_at": "near k = (0.97, 0, 0)", "valence_spin_splitting_meV": 8, "valence_spin_splitting_coefficient_α_eV_Å": 0.24, "conduction_spin_splitting_meV": 2, "conduction_spin_splitting_coefficient_α_eV_Å": 0.07}, "ground_state": {"method": "r²SCAN+rVV10", "program": "dft", "energy_above_hull_meV_per_atom": 0, "magnetic_order": "none"}, "notes_on_the_results": {"notes": ["Without the coupling, neither edge is a threefold level that lies clear of the other bands, so no split-off energy is given.", "Spins at the valence edge: the band's two branches lie 8.0 meV apart. The edge lies 0.017 Å⁻¹ from the zone-boundary point k = (1, 0, 0), where time reversal makes them meet, and 1.1 meV higher than the band there. Near that point they part by 2αk, with a linear coefficient α of 0.24 eV Å along [1 0 0] and next to nothing across it. The spins keep mostly to one axis, along [0 1 0]. Their component along it makes up 99% of their squared length, with each direction of k weighted by its splitting squared. Rashba's pattern makes up 59% of the spins' squared length, with the same weights.", "Spins at the conduction edge: the band's two branches lie 2.4 meV apart. The edge lies 0.017 Å⁻¹ from the zone-boundary point k = (1, 0, 0), where time reversal makes them meet, and under 1 meV lower than the band there. Near that point they part by 2αk, with a linear coefficient α of 0.07 eV Å along [1 0 0], under 0.05 along [0 1 0], and next to nothing at right angles to both. The spins mix Rashba's pattern with Dresselhaus's. Their component along any one axis makes up at most 90% of their squared length, with each direction of k weighted by its splitting squared. Rashba's pattern makes up 20% of the spins' squared length, with the same weights."]}, "run_times": {"this_property": ["r²SCAN single point, 2 runs (8 atoms): 8 s (36 k-points) and 16 s (192 k-points) on 4 vCPUs (AMD EPYC).", "r²SCAN single point with band energies, 2 runs (8 atoms, 36 k-points): 8 s (bands at 4 k-points) and 19 s (bands at 57 k-points) on 4 vCPUs (AMD EPYC).", "r²SCAN+SOC single point with band energies (8 atoms, 36 k-points, with a search for the band edges over many further k-points): 29 s on 16 vCPUs (AMD EPYC).", "Together these used 11 vCPU-minutes."]}}